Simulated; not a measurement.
{"material": "amorphous SiO₂/largely crystalline HfO₂ with an oxide layer of 75% Mg and 25% V", "family": "dipole layers between amorphous silica and largely crystalline hafnia", "design": {"dopant": "V", "codopant": "Mg", "share": 75}, "added_cations_1e14_per_cm2": {"Mg": 5.44, "V": 1.81}, "method": "Learned potentials made this structure. NEP89 quenched the two films, and PET-MAD relaxed them, and then, with every mass set to 25 u, melted the middle of the stack at 5000 K, held it at 3200 K for 4.5 ps, cooled it to 1400 K in 9 ps and then to 100 K, and relaxed it. r²SCAN at 500 eV (PAW, Γ point, dipole correction) then relaxed it for up to 12 steps, towards 0.12 eV/Å. Atoms tagged 0 stayed where the potentials put them, and those tagged 2 moved as one body. The undoped stacks' and crystalline oxides' values were calculated beforehand in the DFT code, with the same PAW files. A threshold shift is the vacuum step of a blank, which is the same stack with a layer of HfO₂, less this stack's.", "check_against_measurements": "This method missed its check: for six elements, differences between mean shifts were 0.32 V off, where 0.25 was allowed and predicting no change gives 0.44. That supports a large change's direction, and not its size. The other quantities are unchecked. No measured shift was compared for V.", "limits": "There is no silicon channel, gate metal or fixed charge, and the layer was put at the interface by hand. The potentials have no explicit long-range electrostatics. PET-MAD's energies favour large dipoles more than r²SCAN's do, so it probably exaggerates differences between layers. The slab's free faces can set its gap. The melt's height is fixed by an assumed volume for each oxide, which the added thickness mostly repeats.", "note": "This is one small glass. Its step scatters from glass to glass by 0.6 to 1.2 V, depending on the layer, so only the mean of many is a prediction. A state's shares are as the DFT code divides it among the atoms, and another division would give other shares.", "zero_of_the_shifts": "The blank only adds HfO₂ to HfO₂, which should shift nothing, yet its vacuum step lies 0.26 ± 0.05 V from that of the stack with no layer, for an unknown cause. So the zero of these shifts is unsure by about that much, and those from the blank were mostly more negative than the measured ones.", "threshold_shift_of_all_cells_V": {"mean": -0.298, "standard_error": 0.081, "cells": 127, "mean_from_the_stack_with_no_layer": -0.029}, "r2SCAN": {"vacuum_step_hafnia_less_silica_eV": -1.899, "slab_gap_eV": 2.477, "highest_filled_state_shares": {"O": 0.95, "Si": 0.03, "Hf": 0.0, "V": 0.0, "Mg": 0.02}, "lowest_empty_state_shares": {"O": 0.26, "Si": 0.0, "Hf": 0.04, "V": 0.69, "Mg": 0.01}, "threshold_shift_V": 0.045, "largest_force_left_eV_per_angstrom": 0.108, "dopants": {"Mg": {"effective_coordination_number": 4.39, "oxygen_bond_angstrom": 2.047, "share_of_its_oxygens_on_Si": 0.44, "share_of_its_oxygens_on_Hf": 0.64}, "V": {"effective_coordination_number": 3.69, "oxygen_bond_angstrom": 1.705, "share_of_its_oxygens_on_Si": 0.12, "share_of_its_oxygens_on_Hf": 0.75}}, "Si_O_Si_bridges": 42, "oxygens_on_one_Si": 12, "O_O_bonds": 0}, "structure_from_the_learned_potentials": {"cell_angstrom": [10.5, 10.5, 29.0], "elements": "O O O O O O O O O O Si O O Si O Si O Si Si Si O O Si O Si Si O O O O O O O O O Si Si Si Si O O O O Si Si Si Si O O O O O O Si O Si Si Si O Si Si O O O Si O O O O O O O Hf O O Hf O O O Hf Hf O Hf O Hf Hf Hf Hf O Hf O O Hf O O O Hf Hf Hf O O O O O O O O O O O O Hf Hf O Hf Hf O O O Hf O O Hf O O O O O Hf O O O O O O Hf O O Hf O O O O Hf O V O Mg O Mg O Mg V O O O O Mg O O Mg O Mg", "tags": "0000001010011001100101110011100000010111111100110101001010111010101111111112112222111122112121221122222111122212112212111111212121221221221122221111111111111111111", "positions_angstrom": [[5.554, 1.892, 6.325], [6.562, 4.452, 5.817], [10.26, 9.547, 7.762], [0.335, 1.472, 8.881], [4.855, 10.169, 7.689], [3.696, 0.195, 5.349], [7.634, 4.307, 14.128], [0.95, 10.071, 5.435], [10.222, 9.873, 12.429], [6.982, 8.707, 7.79], [5.445, 3.518, 6.619], [1.807, 8.313, 12.187], [4.556, 0.948, 11.571], [2.313, 3.588, 6.253], [0.058, 5.784, 8.028], [4.296, 6.449, 9.665], [2.061, 5.674, 12.298], [0.138, 5.9, 6.413], [1.889, 1.726, 8.485], [2.945, 7.087, 12.358], [4.656, 7.613, 8.594], [2.782, 5.89, 9.19], [9.778, 9.664, 13.978], [7.97, 3.629, 9.623], [2.177, 0.62, 5.809], [10.296, 10.442, 9.091], [1.076, 7.537, 16.149], [2.036, 0.537, 11.975], [8.847, 2.284, 11.655], [8.821, 9.131, 5.732], [3.919, 3.954, 6.161], [5.776, 3.847, 8.209], [0.394, 7.495, 6.064], [2.238, 0.575, 7.417], [6.264, 9.827, 5.549], [5.92, 0.342, 10.942], [7.304, 8.705, 6.177], [3.109, 1.552, 11.306], [1.072, 5.798, 9.376], [9.253, 6.028, 15.401], [8.822, 0.552, 9.606], [5.742, 5.607, 9.873], [4.01, 7.089, 11.151], [1.605, 4.2, 11.696], [7.601, 5.665, 6.259], [6.919, 4.729, 9.013], [6.867, 0.168, 13.707], [6.799, 10.266, 12.164], [7.612, 5.646, 7.881], [2.875, 3.114, 11.862], [9.173, 5.46, 5.812], [8.277, 10.156, 14.246], [2.057, 3.175, 7.8], [10.387, 9.056, 6.22], [0.772, 9.67, 10.114], [5.102, 0.3, 6.205], [8.191, 5.882, 14.106], [5.566, 8.991, 8.555], [0.997, 4.319, 10.224], [1.144, 9.733, 11.674], [8.188, 2.021, 10.248], [7.103, 7.134, 5.722], [3.572, 7.177, 13.809], [1.957, 2.213, 5.386], [10.028, 7.446, 15.67], [1.336, 4.87, 5.903], [5.677, 9.529, 10.052], [9.131, 5.729, 12.766], [3.57, 1.502, 13.981], [0.446, 6.858, 10.357], [2.893, 1.626, 9.725], [6.616, 1.568, 10.197], [2.449, 3.346, 14.27], [8.836, 3.077, 16.408], [8.319, 6.784, 20.04], [1.407, 7.023, 22.119], [6.388, 4.023, 16.857], [8.354, 4.391, 18.9], [8.406, 5.658, 23.595], [10.157, 4.358, 23.224], [4.909, 1.774, 22.122], [4.909, 5.655, 23.591], [10.152, 5.626, 19.554], [8.481, 1.619, 20.044], [1.655, 3.282, 17.323], [8.24, 8.049, 18.214], [6.655, 9.607, 23.221], [6.66, 4.362, 23.222], [3.065, 6.589, 17.957], [6.882, 0.402, 19.478], [6.655, 8.134, 21.829], [1.057, 4.349, 18.947], [1.406, 1.772, 22.123], [1.409, 6.7, 20.027], [1.406, 8.463, 23.644], [8.405, 0.405, 23.598], [4.826, 7.867, 18.058], [10.189, 0.635, 19.41], [10.155, 9.609, 23.222], [3.158, 2.884, 21.837], [10.157, 2.884, 21.836], [8.404, 8.464, 23.641], [4.91, 3.214, 23.648], [1.59, 2.137, 15.584], [0.118, 1.686, 17.739], [4.869, 6.735, 19.936], [4.342, 4.073, 14.322], [4.903, 0.405, 23.594], [10.157, 8.134, 21.832], [3.157, 8.136, 21.832], [4.554, 7.629, 16.186], [8.406, 7.022, 22.117], [3.199, 5.296, 19.424], [2.753, 1.466, 17.824], [4.906, 7.023, 22.117], [3.158, 4.358, 23.224], [1.411, 1.435, 20.109], [1.408, 5.654, 23.592], [5.603, 9.889, 14.477], [6.586, 5.491, 19.561], [4.972, 1.814, 16.178], [0.94, 9.797, 18.375], [1.287, 0.345, 16.6], [8.982, 8.456, 16.428], [8.408, 3.215, 23.648], [6.661, 6.735, 17.981], [10.154, 5.606, 21.636], [7.003, 6.917, 14.119], [8.407, 1.772, 22.124], [4.911, 1.244, 19.79], [1.406, 3.212, 23.651], [3.149, 0.356, 21.637], [5.14, 4.186, 19.575], [3.157, 5.607, 21.637], [10.152, 0.356, 21.638], [3.068, 0.394, 19.469], [4.906, 8.463, 23.645], [6.654, 0.357, 21.637], [6.029, 3.375, 14.912], [3.453, 9.118, 18.829], [1.404, 0.404, 23.596], [6.658, 5.607, 21.634], [6.66, 2.885, 21.834], [3.155, 9.61, 23.222], [0.751, 3.641, 12.968], [7.794, 3.286, 17.584], [3.382, 3.916, 17.95], [5.364, 7.778, 14.47], [6.34, 9.291, 18.391], [9.191, 3.725, 12.797], [8.672, 9.718, 19.264], [4.901, 2.693, 18.132], [4.345, 0.597, 15.137], [0.241, 10.35, 15.035], [6.576, 1.716, 13.991], [6.92, 1.806, 18.035], [1.998, 4.636, 15.731], [2.833, 6.587, 15.781], [10.006, 8.036, 14.072], [3.151, 10.192, 15.883], [10.432, 7.017, 12.184], [10.03, 6.994, 18.196], [1.445, 7.833, 18.241]]}, "structure_after_r2SCAN": {"cell_angstrom": [10.5, 10.5, 29.0], "elements": "O O O O O O O O O O Si O O Si O Si O Si Si Si O O Si O Si Si O O O O O O O O O Si Si Si Si O O O O Si Si Si Si O O O O O O Si O Si Si Si O Si Si O O O Si O O O O O O O Hf O O Hf O O O Hf Hf O Hf O Hf Hf Hf Hf O Hf O O Hf O O O Hf Hf Hf O O O O O O O O O O O O Hf Hf O Hf Hf O O O Hf O O Hf O O O O O Hf O O O O O O Hf O O Hf O O O O Hf O V O Mg O Mg O Mg V O O O O Mg O O Mg O Mg", "tags": "0000001010011001100101110011100000010111111100110101001010111010101111111112112222111122112121221122222111122212112212111111212121221221221122221111111111111111111", "positions_angstrom": [[5.554, 1.892, 6.325], [6.562, 4.452, 5.817], [10.26, 9.547, 7.762], [0.335, 1.472, 8.881], [4.855, 10.169, 7.689], [3.696, 0.195, 5.349], [7.736, 4.156, 14.236], [0.95, 10.071, 5.435], [10.294, 9.767, 12.545], [6.982, 8.707, 7.79], [5.445, 3.518, 6.619], [1.87, 8.272, 12.196], [4.566, 0.851, 11.584], [2.313, 3.588, 6.253], [0.058, 5.784, 8.028], [4.304, 6.444, 9.668], [2.129, 5.627, 12.347], [0.138, 5.9, 6.413], [1.889, 1.726, 8.485], [3.003, 7.046, 12.396], [4.656, 7.613, 8.594], [2.788, 5.886, 9.201], [9.866, 9.52, 14.091], [7.964, 3.619, 9.626], [2.177, 0.62, 5.809], [10.296, 10.442, 9.091], [1.204, 7.321, 16.251], [2.04, 0.508, 11.971], [8.927, 2.254, 11.64], [8.821, 9.131, 5.732], [3.919, 3.954, 6.161], [5.776, 3.847, 8.209], [0.394, 7.495, 6.064], [2.238, 0.575, 7.417], [6.264, 9.827, 5.549], [5.964, 0.298, 10.984], [7.304, 8.705, 6.177], [3.14, 1.496, 11.299], [1.08, 5.76, 9.4], [9.385, 5.843, 15.469], [8.813, 0.56, 9.578], [5.754, 5.608, 9.873], [4.044, 7.061, 11.17], [1.688, 4.15, 11.76], [7.601, 5.665, 6.259], [6.919, 4.729, 9.013], [6.949, 0.01, 13.75], [6.85, 10.186, 12.19], [7.612, 5.646, 7.881], [2.95, 3.043, 11.899], [9.173, 5.46, 5.812], [8.342, 9.965, 14.309], [2.057, 3.175, 7.8], [10.387, 9.056, 6.22], [0.718, 9.651, 10.155], [5.102, 0.3, 6.205], [8.286, 5.731, 14.202], [5.566, 8.991, 8.555], [1.062, 4.284, 10.289], [1.168, 9.683, 11.697], [8.208, 2.019, 10.255], [7.103, 7.134, 5.722], [3.644, 7.111, 13.848], [1.957, 2.213, 5.386], [10.16, 7.254, 15.758], [1.336, 4.87, 5.903], [5.73, 9.514, 10.051], [9.2, 5.624, 12.842], [3.657, 1.308, 14.049], [0.441, 6.795, 10.4], [2.898, 1.601, 9.725], [6.636, 1.568, 10.296], [2.528, 3.16, 14.368], [8.946, 2.731, 16.491], [8.487, 6.468, 20.182], [1.589, 6.667, 22.266], [6.541, 3.746, 16.984], [8.517, 4.091, 18.995], [8.588, 5.301, 23.742], [10.339, 4.002, 23.371], [5.091, 1.418, 22.27], [5.091, 5.298, 23.739], [10.316, 5.331, 19.689], [8.655, 1.312, 20.181], [1.83, 3.028, 17.448], [8.399, 7.754, 18.364], [6.837, 9.25, 23.368], [6.841, 4.005, 23.369], [3.227, 6.305, 18.074], [7.057, 0.098, 19.617], [6.837, 7.778, 21.977], [1.203, 4.056, 19.067], [1.588, 1.416, 22.271], [1.593, 6.38, 20.169], [1.587, 8.107, 23.792], [8.586, 0.048, 23.746], [4.997, 7.568, 18.167], [10.367, 0.346, 19.534], [10.336, 9.252, 23.37], [3.34, 2.527, 21.985], [10.339, 2.528, 21.983], [8.586, 8.107, 23.789], [5.092, 2.858, 23.796], [1.766, 1.901, 15.701], [0.298, 1.428, 17.882], [5.032, 6.42, 20.067], [4.43, 3.875, 14.456], [5.085, 0.048, 23.741], [10.339, 7.777, 21.979], [3.338, 7.779, 21.979], [4.707, 7.374, 16.287], [8.588, 6.666, 22.264], [3.368, 5.023, 19.554], [2.931, 1.185, 17.964], [5.088, 6.666, 22.265], [3.34, 4.002, 23.372], [1.589, 1.107, 20.256], [1.589, 5.297, 23.74], [5.689, 9.715, 14.508], [6.757, 5.176, 19.692], [5.097, 1.606, 16.252], [1.107, 9.519, 18.476], [1.437, 0.096, 16.717], [9.127, 8.213, 16.589], [8.589, 2.859, 23.796], [6.82, 6.433, 18.118], [10.336, 5.249, 21.784], [7.112, 6.78, 14.245], [8.589, 1.415, 22.271], [5.088, 0.934, 19.95], [1.588, 2.856, 23.799], [3.331, -0.0, 21.785], [5.321, 3.872, 19.71], [3.339, 5.251, 21.785], [10.334, -0.0, 21.786], [3.251, 0.097, 19.595], [5.088, 8.106, 23.792], [6.836, 0.0, 21.785], [6.138, 3.195, 15.019], [3.63, 8.825, 18.954], [1.586, 0.047, 23.744], [6.84, 5.25, 21.782], [6.841, 2.529, 21.982], [3.337, 9.253, 23.37], [0.851, 3.566, 13.045], [7.936, 2.971, 17.69], [3.553, 3.644, 18.09], [5.449, 7.626, 14.542], [6.508, 8.983, 18.546], [9.288, 3.634, 12.84], [8.844, 9.424, 19.4], [5.055, 2.394, 18.259], [4.443, 0.409, 15.201], [0.296, 10.193, 15.184], [6.671, 1.554, 14.069], [7.051, 1.497, 18.162], [2.116, 4.411, 15.861], [2.966, 6.379, 15.866], [10.124, 7.895, 14.182], [3.285, 9.959, 15.96], [10.456, 6.944, 12.232], [10.206, 6.717, 18.352], [1.602, 7.546, 18.361]]}, "run_times": ["melt and quench of 2 cells with the learned potential PET-MAD, 64 runs (163 atoms): 3,228 to 6,364 s each on 4 vCPUs (AMD EPYC, Intel Xeon).", "r²SCAN relaxation, 128 runs (163 atoms): 107 to 753 s each on 16 vCPUs (AMD EPYC, Intel Xeon).", "HSE06 single point, 4 runs (163 atoms): 547 to 902 s each on 16 vCPUs (AMD EPYC, Intel Xeon)."]}